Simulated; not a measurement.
{"material": "amorphous Hf₀.₉Nd₀.₁O₁.₉₅ on GaN", "family": "amorphous insulators on GaN and silicon carbide", "design": {"channel": "GaN", "host": "Hf", "guest": "Nd", "share": 0.1, "nitrogen": 0}, "what": "one cell of amorphous Hf₀.₉Nd₀.₁O₁.₉₅", "formula": "Hf32Nd4O70", "method": "Quenched from the melt with the learned potential PET-MAD, which also gave the vibrations, and relaxed with its cell in r²SCAN (our DFT code). The gap with vibrations is from one snapshot, so its difference from the gap at rest is noisy. A gap is at Γ. It passes over one filled level for every 20 anions, and up to as many empty ones that are spread over fewer than ten atoms. The optical permittivity is from r²SCAN in VASP.", "check_against_measurements": {"summary": "Barriers for holes were compared with 18 photoemission values from three groups, mostly of simple oxides on GaN. A change of insulator within one group's values was 0.63 eV off, against 1.03 eV for predicting no change, but among the metal oxides alone it was hardly better than predicting no change. Barriers for electrons failed the same check (1.6 eV off, no better than no change), and oxynitrides, the interface's own dipole and the other properties are unchecked.", "properties": {"barrier for holes": {"bar": "missed, with an error in a change of 0.63 eV, where 0.5 was allowed and predicting no change gives 1.03", "least_change_taken_as_resolved": "0.65 eV"}}, "failed": {"barrier for electrons": "an error in a change of 1.63 eV, against a bar of 0.50 and 1.60 for predicting no change"}}, "known_limit": "Against 12 measured cases on GaN and SiC, ten of this method's conduction edges were within about 0.8 eV, as often high as low. MgO's was about 3 eV too low, and that of an oxide of Al and Ti 1.5 eV too high. So a change in the barrier for electrons between insulators was no better than predicting none. Where our DFT code holds a lanthanide's 4f shell in the core, it uses pslibrary's PAW files with an added f projector. That projector was set by agreement with VASP, so a repeat in VASP isn't wholly independent.", "caveats": ["The learned potential treated Nd as La. DFT has Nd with its 4f shell in the core, so the edges leave out any 4f levels.", "By our own rule, a cell is partly crystallised if its cations' strongest Bragg peak is over half a perfect crystal's. Glassy ones have 0.15 to 0.4 of it, and some lie between.", "The hybrid's gaps of these glasses can miss those of real films by about 2 eV either way. Silica's is 9.9 eV against a measured 8.9 (Afanas'ev and Stesmans, 2000), and MgO's barriers on GaN are 2.3 eV for holes and 0.1 for electrons, against a measured 1.2 and 2.8 (Supardan and colleagues, 2019)."], "quench_ps": 13.8, "partly_crystallised": false, "density_g_cm3": 8.664, "optical_permittivity_zz": 4.034, "gap_ev": {"r2scan": 4.655, "hse06": 5.716, "dielectric_dependent_pbe0": 6.446, "dielectric_dependent_pbe0_with_vibrations": 6.145}, "cations": {"Hf": {"anions_around": 6.25, "median_bond_angstrom": 2.088}, "Nd": {"anions_around": 7.75, "median_bond_angstrom": 2.449}}, "largest_force_left_ev_angstrom": 0.05, "structure_from_learned_potential": {"lattice_angstrom": [[11.268, 0.0, 0.0], [0.0, 11.268, 0.0], [0.0, 0.0, 11.268]], "sites_fractional": [["O", 0.4579, 0.3874, 0.9009], ["O", 0.2525, 0.3428, 0.9751], ["O", 0.2106, 0.1036, 0.6302], ["O", 0.2139, 0.8292, 0.996], ["O", 0.8216, 0.9014, 0.406], ["O", 0.2924, 0.0546, 0.9531], ["Nd", 0.1002, 0.518, 0.4096], ["Nd", 0.8526, 0.1953, 0.9224], ["Hf", 0.0481, 0.084, 0.6876], ["O", 0.5473, 0.8673, 0.3543], ["Hf", 0.5765, 0.294, 0.7687], ["O", 0.0316, 0.2238, 0.8023], ["O", 0.797, 0.8443, 0.6364], ["Hf", 0.2143, 0.6835, 0.1493], ["Hf", 0.3546, 0.1758, 0.2866], ["O", 0.505, 0.6328, 0.2879], ["Hf", 0.3661, 0.0307, 0.6069], ["O", 0.4166, 0.221, 0.1103], ["O", 0.6057, 0.5534, 0.9764], ["O", 0.5485, 0.0327, 0.5861], ["Hf", 0.9103, 0.0618, 0.446], ["Hf", 0.4931, 0.7742, 0.7678], ["Hf", 0.5821, 0.1654, 0.4583], ["O", 0.6841, 0.4348, 0.705], ["O", 0.0829, 0.9445, 0.8002], ["O", 0.7098, 0.99, 0.171], ["Hf", 0.5928, 0.1129, 0.1056], ["O", 0.7434, 0.1088, 0.5088], ["O", 0.5583, 0.2903, 0.5808], ["O", 0.9031, 0.2178, 0.3323], ["Hf", 0.539, 0.4566, 0.3141], ["O", 0.2496, 0.368, 0.7272], ["O", 0.8558, 0.6682, 0.7962], ["O", 0.0085, 0.9579, 0.5575], ["Nd", 0.8123, 0.3439, 0.5615], ["O", 0.5334, 0.1296, 0.2882], ["Hf", 0.8168, 0.6184, 0.1815], ["O", 0.0534, 0.6781, 0.0512], ["O", 0.7108, 0.1831, 0.7384], ["Hf", 0.3197, 0.4984, 0.8468], ["O", 0.416, 0.1985, 0.7399], ["O", 0.2909, 0.0198, 0.2333], ["O", 0.2372, 0.4076, 0.4904], ["Hf", 0.6663, 0.8857, 0.9832], ["Hf", 0.9187, 0.8429, 0.7755], ["Hf", 0.2937, 0.4002, 0.1381], ["Hf", 0.3661, 0.3488, 0.5837], ["O", 0.5132, 0.7684, 0.9447], ["O", 0.6903, 0.262, 0.1265], ["O", 0.3746, 0.7734, 0.1529], ["Hf", 0.7028, 0.8549, 0.2786], ["O", 0.7127, 0.0545, 0.9676], ["Hf", 0.7384, 0.5384, 0.8516], ["Hf", 0.4273, 0.7543, 0.4089], ["O", 0.3325, 0.9007, 0.4872], ["O", 0.1375, 0.5134, 0.8496], ["O", 0.6612, 0.7486, 0.122], ["O", 0.4793, 0.4852, 0.4774], ["O", 0.7469, 0.5774, 0.5389], ["O", 0.9086, 0.4912, 0.2716], ["O", 0.9966, 0.432, 0.5849], ["O", 0.9192, 0.4447, 0.8272], ["Hf", 0.5014, 0.6538, 0.0932], ["Hf", 0.5861, 0.3806, 0.0313], ["O", 0.8788, 0.7932, 0.1865], ["O", 0.9545, 0.1856, 0.5712], ["O", 0.3329, 0.6783, 0.7958], ["O", 0.8415, 0.5714, 0.0102], ["O", 0.0012, 0.7004, 0.4702], ["O", 0.6169, 0.6474, 0.7605], ["Hf", 0.8131, 0.3405, 0.2362], ["Nd", 0.1379, 0.8674, 0.4085], ["O", 0.6753, 0.3281, 0.375], ["O", 0.387, 0.1726, 0.4719], ["O", 0.8729, 0.0229, 0.761], ["O", 0.9303, 0.278, 0.1109], ["O", 0.688, 0.4813, 0.1911], ["O", 0.493, 0.7186, 0.5756], ["Hf", 0.5819, 0.5579, 0.6061], ["O", 0.6239, 0.9056, 0.799], ["O", 0.3587, 0.9054, 0.7403], ["Hf", 0.2151, 0.8252, 0.8239], ["O", 0.7105, 0.3607, 0.9063], ["Hf", 0.332, 0.9412, 0.0845], ["O", 0.4443, 0.4687, 0.7], ["O", 0.7513, 0.6874, 0.34], ["O", 0.5473, 0.2006, 0.9398], ["O", 0.319, 0.5777, 0.0256], ["O", 0.2585, 0.6962, 0.3531], ["Hf", 0.7093, 0.0127, 0.6784], ["Hf", 0.9908, 0.6, 0.9014], ["Hf", 0.0681, 0.3847, 0.7385], ["Hf", 0.0382, 0.1645, 0.2004], ["O", 0.0459, 0.0418, 0.3306], ["Hf", 0.363, 0.2095, 0.9211], ["O", 0.5059, 0.964, 0.056], ["O", 0.1259, 0.8317, 0.2055], ["O", 0.3919, 0.3539, 0.3009], ["O", 0.194, 0.2537, 0.2167], ["O", 0.8608, 0.8518, 0.9457], ["O", 0.0673, 0.7292, 0.7921], ["Hf", 0.9971, 0.8601, 0.0827], ["O", 0.4674, 0.4693, 0.1392], ["Hf", 0.833, 0.7301, 0.4951], ["O", 0.0091, 0.0394, 0.0795], ["O", 0.1813, 0.5156, 0.2089]]}, "structure_after_r2scan": {"lattice_angstrom": [[11.139, -0.115, 0.061], [-0.115, 11.227, -0.025], [0.061, -0.025, 11.355]], "sites_fractional": [["O", 0.4558, 0.381, 0.8993], ["O", 0.2489, 0.3381, 0.9776], ["O", 0.2145, 0.1137, 0.6283], ["O", 0.2034, 0.8254, 0.9908], ["O", 0.8124, 0.906, 0.408], ["O", 0.2815, 0.0529, 0.9683], ["Nd", 0.0983, 0.5276, 0.4114], ["Nd", 0.8552, 0.2012, 0.9155], ["Hf", 0.0485, 0.0846, 0.6794], ["O", 0.5422, 0.8667, 0.3577], ["Hf", 0.5763, 0.2873, 0.7698], ["O", 0.0296, 0.2244, 0.7946], ["O", 0.8037, 0.8427, 0.6358], ["Hf", 0.2108, 0.675, 0.1484], ["Hf", 0.3565, 0.1781, 0.2897], ["O", 0.5023, 0.6355, 0.2911], ["Hf", 0.3673, 0.0317, 0.6139], ["O", 0.417, 0.2286, 0.1116], ["O", 0.6012, 0.5494, 0.976], ["O", 0.5502, 0.0334, 0.5853], ["Hf", 0.9123, 0.0667, 0.4381], ["Hf", 0.4981, 0.7758, 0.7727], ["Hf", 0.5832, 0.1674, 0.4576], ["O", 0.6841, 0.4339, 0.7058], ["O", 0.0875, 0.9377, 0.7801], ["O", 0.7032, 0.9809, 0.1648], ["Hf", 0.5908, 0.1113, 0.1055], ["O", 0.746, 0.1154, 0.5063], ["O", 0.5598, 0.2886, 0.5839], ["O", 0.9059, 0.2215, 0.3257], ["Hf", 0.5417, 0.4619, 0.3152], ["O", 0.2488, 0.3624, 0.7279], ["O", 0.8547, 0.6654, 0.803], ["O", 0.0153, 0.966, 0.5414], ["Nd", 0.8072, 0.3408, 0.5619], ["O", 0.5343, 0.1306, 0.2882], ["Hf", 0.8305, 0.6227, 0.179], ["O", 0.0425, 0.6685, 0.0638], ["O", 0.7175, 0.1842, 0.7356], ["Hf", 0.3194, 0.493, 0.847], ["O", 0.4164, 0.1864, 0.746], ["O", 0.2939, 0.0168, 0.2469], ["O", 0.2369, 0.42, 0.4973], ["Hf", 0.6707, 0.8883, 0.9883], ["Hf", 0.9189, 0.8395, 0.7789], ["Hf", 0.293, 0.3976, 0.1392], ["Hf", 0.363, 0.3504, 0.5814], ["O", 0.5212, 0.7685, 0.9469], ["O", 0.6833, 0.266, 0.133], ["O", 0.372, 0.7677, 0.1453], ["Hf", 0.699, 0.8514, 0.28], ["O", 0.7156, 0.0602, 0.9711], ["Hf", 0.7349, 0.535, 0.853], ["Hf", 0.4231, 0.753, 0.4182], ["O", 0.3268, 0.898, 0.4952], ["O", 0.1369, 0.5097, 0.8467], ["O", 0.6657, 0.7466, 0.1227], ["O", 0.4836, 0.4843, 0.4795], ["O", 0.749, 0.5805, 0.538], ["O", 0.9175, 0.4956, 0.271], ["O", 0.9923, 0.4376, 0.5798], ["O", 0.9174, 0.4401, 0.8253], ["Hf", 0.5053, 0.6534, 0.0944], ["Hf", 0.5803, 0.3753, 0.032], ["O", 0.8848, 0.8025, 0.1892], ["O", 0.9566, 0.1892, 0.566], ["O", 0.335, 0.6769, 0.8008], ["O", 0.8373, 0.5634, 0.0106], ["O", 0.0057, 0.7098, 0.4618], ["O", 0.6172, 0.6465, 0.763], ["Hf", 0.8139, 0.3456, 0.2346], ["Nd", 0.1429, 0.8766, 0.3973], ["O", 0.6809, 0.3311, 0.379], ["O", 0.3874, 0.1749, 0.4724], ["O", 0.8762, 0.0218, 0.762], ["O", 0.9257, 0.2803, 0.1042], ["O", 0.6929, 0.4879, 0.1953], ["O", 0.4946, 0.719, 0.5803], ["Hf", 0.5838, 0.5588, 0.609], ["O", 0.6305, 0.9092, 0.7995], ["O", 0.364, 0.9067, 0.7444], ["Hf", 0.2167, 0.8207, 0.8216], ["O", 0.7077, 0.3556, 0.9068], ["Hf", 0.32, 0.9359, 0.0947], ["O", 0.443, 0.4679, 0.7006], ["O", 0.7553, 0.6875, 0.3367], ["O", 0.5442, 0.1954, 0.9415], ["O", 0.313, 0.5702, 0.0275], ["O", 0.2533, 0.6979, 0.355], ["Hf", 0.7141, 0.0121, 0.6748], ["Hf", 0.9897, 0.5929, 0.9052], ["Hf", 0.0663, 0.3857, 0.7298], ["Hf", 0.0339, 0.1674, 0.1917], ["O", 0.0368, 0.0364, 0.3122], ["Hf", 0.3582, 0.2037, 0.925], ["O", 0.4957, 0.9649, 0.0578], ["O", 0.14, 0.839, 0.1954], ["O", 0.3919, 0.3566, 0.305], ["O", 0.1939, 0.2496, 0.2165], ["O", 0.8623, 0.8529, 0.9486], ["O", 0.0658, 0.7236, 0.7992], ["Hf", 0.0031, 0.8654, 0.0802], ["O", 0.4682, 0.4705, 0.1416], ["Hf", 0.8358, 0.7338, 0.4905], ["O", 0.0096, 0.0434, 0.0683], ["O", 0.1814, 0.5106, 0.217]]}, "run_times": ["r²SCAN and HSE06 on the channel's crystal in our DFT code (4 atoms): 11 s on 16 vCPUs (Intel Xeon).", "melt, quench and vibrations of the glass with PET-MAD, 6 runs (106 atoms): 1,720 to 1,969 s each on 4 vCPUs (AMD EPYC).", "r²SCAN relaxation of the glass in our DFT code, 6 runs (106 atoms): 198 to 349 s each on 16 vCPUs (AMD EPYC, Intel Xeon).", "levels of the glass in our DFT code, once with HSE06 and twice with dielectric-dependent PBE0, 6 runs (106 atoms): 651 to 879 s each on 16 vCPUs (AMD EPYC, Intel Xeon).", "melt and quench of the insulator on the channel with PET-MAD, 10 runs (283 atoms): 747 to 3,498 s each on 16 vCPUs (AMD EPYC, Intel Xeon).", "r²SCAN relaxation of the stack in our DFT code, 10 runs (373 atoms): 627 to 1,147 s each on 16 vCPUs (Intel Xeon)."]}